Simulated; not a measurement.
{"formula": "Ba4Mn2O7", "space_group": "Cmce", "property": "orbital make-up of the electronic states", "method": {"name": "r²SCAN+U (U = 1.7 eV on Mn), with Löwdin's projections of the states", "program": "our DFT code", "known_error": "In our tests on eleven compounds of Cr to Ni, VASP's U, which acts on other orbitals than our DFT code's, gave the d states 1 to 9 points more of the valence edge, in one made the lowest empty state another band's, and moved the d states' centre up by up to 0.4 eV and the anion's p down by up to 0.6 in the five where those were compared, while another choice of orbitals often changes a share by 10 to 60% of itself."}, "notes": ["Our DFT code projects the states on free atoms' orbitals, made orthogonal by Löwdin's method, and our own script averages over energy, so counts and shares are approximate.", "A shell's centre is the mean energy of the middle 80% of its filled states, over all its element's atoms, and its marks are the means around their 10% and 90% points. Its count includes its share of the bonds, so a formally empty shell has one too.", "What a shell has below the lowest energy that is counted, as in the 2s bands of N, O and F, is left out, so its count can be short.", "Energies are from the valence-band top, and states are counted down to −12 eV, or −17 for Ba 5p. A shell may have gaps between its marks, so its centre is a mean and needn't be a level. Weight in a distant band can pull a mark far out, and the centre too.", "The U lowers the filled states of the shell that it acts on and raises the empty ones, so these figures depend on its size.", "The shares of the highest filled and the lowest empty state are means over any states that are degenerate with them. Those within 0.3 eV can differ, since a flatter band nearby can outweigh that state.", "The rest of the states lies in shells that aren't named, such as most elements' outer s, or in no orbital, as between the atoms. Most metals' empty p shells aren't projected on, so their neighbours' counts and shares take in part of that weight.", "The empty d shell of Ba is projected on for the shares, and not for the counts.", "The d shell of Ba is wide enough to take in part of the neighbours' states, so its weight in the filled states can be too high.", "These states are calculated without spin–orbit coupling, which would split Ba 5p.", "The remaining notes are on the crystal's structure and ground state.", "In our tests on oxides, the gap in r²SCAN with a U missed measured ones by 0.5 eV on average, and was about as often too wide as too narrow.", "r²SCAN+U can choose the wrong magnetic order, or give one to a crystal that really has none."], "caution": "The crystal's structure or ground state is in some doubt; see the notes after the results.", "values": {"filled_shells": {"Ba 5p": {"electrons_per_atom": 5.8, "centre_eV": -11.2, "lower_mark_eV": -11.7, "upper_mark_eV": -10.3}, "Mn 3d": {"electrons_per_atom": 5.0, "centre_eV": -3.31, "lower_mark_eV": -4.8, "upper_mark_eV": -0.7}, "O 2p": {"electrons_per_atom": 5.3, "centre_eV": -2.07, "lower_mark_eV": -4.3, "upper_mark_eV": -0.7}}, "shares_within_0.3_eV_of_the_valence_band_top_percent": {"O 2p": 58, "Mn 3d": 29, "Ba 5d": 3, "the rest": 9}, "shares_within_0.3_eV_of_the_conduction_band_bottom_percent": {"Mn 3d": 47, "O 2p": 33, "Ba 5d": 11, "the rest": 9}, "shares_of_the_highest_filled_state_percent": {"O 2p": 61, "Mn 3d": 27, "Ba 5d": 3, "the rest": 9}, "shares_of_the_lowest_empty_state_percent": {"Mn 3d": 34, "Ba 5d": 31, "O 2p": 23, "the rest": 11}}, "structure": {"cell": {"a": 13.134, "b": 5.714, "c": 11.303}, "sites": [["Ba", "16g", 0.1457, 0.2384, 0.1271], ["Mn", "8f", 0, 0.2398, 0.8714], ["O", "4a", 0, 0, 0], ["O", "8f", 0, 0.0011, 0.2672], ["O", "16g", 0.148, 0.2354, 0.384]], "relaxed_in": "r²SCAN+U (U = 1.7 eV on Mn)", "starting_structure": "a guess, made by putting other elements into another crystal's structure, and relaxing or resizing it with learned potentials"}, "ground_state": {"method": "r²SCAN+U", "program": "our DFT code", "energy_above_hull_meV_per_atom": 0, "magnetic_order": "antiferromagnetic"}, "notes_on_the_results": {"notes": ["The highest energy at which Ba 5p holds most of the states is −10.79 eV, and the next band begins 5.55 eV above that.", "The remaining notes are on the crystal's structure and ground state.", "The electrons with a U may settle in several states, and this is the lowest that a search found in this cell."]}, "run_times": {"this_property": ["Our DFT code, r²SCAN+U single point with density of states, 2 runs (26 atoms, 75 k-points, 605-point k-mesh for the density of states, spin-polarised): 4.2 to 4.3 min each on 16 vCPUs (AMD EPYC).", "Of these, the runs added for the analysis of the shells (methods run: r²SCAN+U) used 69 vCPU-minutes.", "Of these, the runs added for the analysis of the band edges (methods run: r²SCAN+U) used 67 vCPU-minutes.", "A calculation may also rest on runs that weren't added for it."]}}